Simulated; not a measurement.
{"formula": "Ag2Au4Al", "space_group": "Cmmm", "property": "electric field gradients and quadrupole couplings", "method": {"name": "r²SCAN", "program": "dft", "known_error": "These runs use's own PAW data, which differ from the ground state's."}, "notes": ["The gradients are for atoms at rest. Vzz is the tensor's principal value of largest size. A coupling is the size of eQVzz/h, for the isotope's tabulated quadrupole moment Q (Stone, IAEA, INDC(NDS)-0833, 2021). A site's number counts its element's sites in the structure's order.", "Spin–orbit coupling is left out, which can move the gradients at and beside Au. In our tests it moved some heavy elements' by next to nothing, and Bi's in Bi₂Se₃ by over half."], "caution": "Some of these results are doubtful; see the notes after them.", "structure": {"cell": {"a": 2.936, "b": 28.557, "c": 2.899}, "sites": [["Ag", "4i", 0, 0.2083, 0], ["Au", "4i", 0, 0.0605, 0], ["Au", "4j", 0, 0.3628, 0.5], ["Al", "2c", 0.5, 0, 0.5]], "relaxed_in": "r²SCAN", "starting_structure": "a calculated one from the Alexandria database"}, "values": {"sites": {"Ag": {"Vzz_1e21_V_per_m2": 1.43, "asymmetry": 0.75}, "Au1": {"Vzz_1e21_V_per_m2": 4.9, "asymmetry": 0.64, "Vzz_axis": "along b", "isotope": "197Au", "quadrupole_coupling_size_MHz": 64.9, "highest_NQR_line_MHz": 34.6}, "Au2": {"Vzz_1e21_V_per_m2": 4.78, "asymmetry": 0.66, "Vzz_axis": "along b", "isotope": "197Au", "quadrupole_coupling_size_MHz": 63.2, "highest_NQR_line_MHz": 33.8}, "Al": {"Vzz_1e21_V_per_m2": -0.51, "asymmetry": 0.25, "isotope": "27Al", "quadrupole_coupling_size_MHz": 1.82, "highest_NQR_line_MHz": 0.539}}}, "ground_state": {"method": "r²SCAN", "program": "dft", "energy_above_hull_meV_per_atom": 83, "magnetic_order": "none"}, "notes_on_the_results": {"notes": ["At Au1, a coarser mesh of k-points changes the gradient by 8%.", "At Au2, a coarser mesh of k-points changes the gradient by 10%.", "By Löwdin's projections in the DFT code, Au1's d orbitals hold 9.66 electrons, and dxy + dx²−y² − (dxz + dyz)/2 − dz² is −0.01, with z along the axis of Vzz; Au2's d orbitals hold 9.79 electrons, and dxy + dx²−y² − (dxz + dyz)/2 − dz² is −0.01, with z along the axis of Vzz. These counts move charge from anions to cations, so they compare only between sites with like neighbours, and to about 0.03 electron. A positive imbalance makes Vzz more positive, but uneven p orbitals, which aren't counted, often outweigh it.", "The gradient at Au1 and Au2 is less sure than the known error says. Those of linear gold(I) were 11 to 38% too small, and those of square-planar gold(III) up to 1.9 mm/s off, most of all where the measured one is near zero.", "At Ag and Al, a coarser mesh of k-points may change the gradient by up to a quarter, or by 0.04 × 10²¹ V/m² where it is small."]}, "run_times": {"this_property": ["r²SCAN single point with electric field gradients (7 atoms, 3,136 k-points): 2.5 min on 4 vCPUs (Intel Xeon).", "r²SCAN single point with electric field gradients on a coarser k-mesh as a check (7 atoms, 1,728 k-points): 44 s on 4 vCPUs (Intel Xeon).", "r²SCAN single point (7 atoms, 720 k-points): 44 s on 4 vCPUs (AMD EPYC).", "Together these used 16 vCPU-minutes."]}}